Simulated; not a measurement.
{"formula": "C18H9BBrF2N3", "space_group": "P-1", "property": "spin–orbit splittings at the band edges", "method": {"name": "r²SCAN with spin–orbit coupling", "program": "dft", "known_error": "In our tests on 11 semiconductors with no atom heavier than tellurium, r²SCAN's split-off energies were typically 5% under the measured ones (in Carrier and Wei, arXiv:cond-mat/0403409), while its gaps are usually too narrow, and its spin splittings have had only one test against measurement (Sakano et al., arXiv:1205.3005)."}, "notes": ["The bands, and so the gap, were made self-consistent with spin–orbit coupling, with no atom moved.", "The crystal has an inversion, which with time reversal keeps every level twofold, so no band's spins are split.", "Coordinates of k are in the reciprocal axes of the conventional cell."], "caution": "The crystal's structure or ground state is in some doubt; see the notes after the results.", "values": {"r²SCAN_gap_without_the_coupling_eV": 1.63, "r²SCAN_gap_with_the_coupling_eV": 1.62, "valence_top_at": "near k = (0.33, 0.17, 0.17)", "conduction_bottom_at": "near k = (0.23, 0.33, −0.4)", "valence_spin_splitting_meV": 0, "valence_spin_splitting_coefficient_α_eV_Å": 0, "conduction_spin_splitting_meV": 0, "conduction_spin_splitting_coefficient_α_eV_Å": 0}, "structure": {"cell": {"a": 9.139, "b": 9.252, "c": 9.836, "alpha": 86.5, "beta": 72.33, "gamma": 63.81}, "sites": [["C", "2i", 0.0342, 0.1534, 0.4049], ["C", "2i", 0.0484, 0.6418, 0.893], ["C", "2i", 0.071, 0.5409, 0.7807], ["C", "2i", 0.0685, 0.1731, 0.9168], ["C", "2i", 0.0809, 0.4516, 0.2341], ["C", "2i", 0.1071, 0.9843, 0.7282], ["C", "2i", 0.1108, 0.2519, 0.0132], ["C", "2i", 0.1344, 0.028, 0.3003], ["C", "2i", 0.1436, 0.7885, 0.5547], ["C", "2i", 0.1748, 0.0558, 0.8032], ["C", "2i", 0.1809, 0.6532, 0.9274], ["C", "2i", 0.2136, 0.8566, 0.6212], ["C", "2i", 0.2389, 0.3469, 0.1423], ["C", "2i", 0.2447, 0.4486, 0.6981], ["C", "2i", 0.2584, 0.2442, 0.0312], ["C", "2i", 0.3486, 0.5576, 0.8492], ["C", "2i", 0.3533, 0.0024, 0.7625], ["C", "2i", 0.377, 0.4554, 0.7331], ["H", "2i", 0.075, 0.5272, 0.3175], ["H", "2i", 0.0945, 0.2038, 0.4538], ["H", "2i", 0.2251, 0.6906, 0.4713], ["H", "2i", 0.2728, 0.978, 0.2648], ["H", "2i", 0.351, 0.8132, 0.5928], ["H", "2i", 0.3538, 0.3416, 0.1568], ["H", "2i", 0.3858, 0.1642, 0.9641], ["H", "2i", 0.457, 0.5572, 0.8726], ["H", "2i", 0.508, 0.3803, 0.6698], ["B", "2i", 0.2, 0.8033, 0.1316], ["N", "2i", 0.0664, 0.9595, 0.2357], ["N", "2i", 0.1056, 0.7681, 0.0445], ["N", "2i", 0.5002, 0.9601, 0.7265], ["Br", "2i", 0.2968, 0.3193, 0.5317], ["F", "2i", 0.2601, 0.6772, 0.217], ["F", "2i", 0.3356, 0.829, 0.0446]], "relaxed_in": "r²SCAN+rVV10", "starting_structure": "a measured one from the Crystallography Open Database"}, "ground_state": {"method": "r²SCAN+rVV10", "program": "dft", "energy_above_hull_meV_per_atom": 266, "magnetic_order": "none"}, "notes_on_the_results": {"notes": ["Without the coupling, neither edge is a threefold level that lies clear of the other bands, so no split-off energy is given.", "The remaining notes are on the crystal's structure and ground state.", "Its volume ends 5% smaller than in the measured structure from which it began. The calculation leaves out thermal and zero-point expansion.", "In our tests on crystals of molecules, so narrow a gap in r²SCAN+rVV10 was typically 25 to 40% narrower than HSE06's, which may itself be too narrow."]}, "run_times": {"this_property": ["r²SCAN single point, 2 runs (68 atoms): 19 s (18 k-points) and 48 s (60 k-points) on 16 vCPUs (Intel Xeon).", "r²SCAN single point with band energies, 3 runs (68 atoms, 18 k-points): from 27 s (bands at 30 k-points) to 57 s (bands at 98 k-points) on 16 vCPUs (Intel Xeon), summing to 1.9 min.", "r²SCAN+SOC single point with band energies (68 atoms, 18 k-points, with a search for the band edges over many further k-points): 76 s on 16 vCPUs (Intel Xeon).", "Together these used 69 vCPU-minutes."]}}